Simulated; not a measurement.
{"formula": "InAlP2", "space_group": "I-42d", "property": "core-level binding energy in X-ray photoemission", "of": {"line": "Al 2p3/2"}, "method": {"name": "HSE06 without the valence electrons' spin–orbit coupling, with a core electron taken out of one atom in a supercell of 64 atoms, and the valence electrons relaxed (ΔSCF)", "program": "dft", "known_error": "In our tests without moments, this calculation in HSE06 missed 25 measured lines of B to Ti by 0.45 eV on average, mostly on the low side."}, "notes": ["The hole leaves the supercell charged. The DFT code adds 0.22 eV for its periodic images, with the electrons' permittivity of 8.2 to 8.4 that it gives in r²SCAN.", "Counted from the valence band's top, an energy tells as much of that top as of the atom's charge, and a spectrum that is counted from the Fermi level would lie higher.", "The energies are the calculation's own, with no measured line to set their scale. In the supercell, the DFT code's search for a lower state of the electrons was off. Satellites, vibrations and surfaces are left out.", "The remaining notes are on the crystal's structure and ground state.", "The gap in r²SCAN is typically 20 to 30% too narrow, by our tests."], "structure": {"cell": {"a": 5.691, "c": 11.327}, "sites": [["In", "4a", 0, 0, 0], ["Al", "4b", 0, 0, 0.5], ["P", "8d", 0.2773, 0.25, 0.125]], "relaxed_in": "r²SCAN", "starting_structure": "a calculated one from the Alexandria database"}, "values": {"binding_energy_from_the_valence_band_top_eV": 72.41, "counted_from": "the valence band's top"}, "ground_state": {"method": "r²SCAN", "program": "dft", "energy_above_hull_meV_per_atom": 0, "magnetic_order": "none"}, "notes_on_the_results": {"notes": ["The same calculation in plain r²SCAN gives 74.17 eV. Part of that difference is the core's own, and alike in all of the element's crystals."]}, "run_times": {"this_property": ["HSE06 single point (8 atoms, 72 k-points): 17 s on 16 vCPUs (AMD EPYC).", "r²SCAN DFPT permittivity and Born charges with their ground state (8 atoms, 5×5×5 k-mesh, 7×7×7 k-mesh for the density and further k-points of its own for the field's response): 20 s on 16 vCPUs (AMD EPYC).", "pydefect, image-charge correction: 2 s on 4 vCPUs (Intel Xeon).", "HSE06 ΔSCF core-level binding energy from a ground state and a spin-polarised core-hole run (64 atoms, 9 k-points): 25 min on 32 vCPUs (AMD EPYC).", "r²SCAN single point (8 atoms, 72 k-points): 6 s on 4 vCPUs (AMD EPYC).", "r²SCAN ΔSCF core-level binding energy from a ground state and a spin-polarised core-hole run (64 atoms, 9 k-points): 93 s on 16 vCPUs (AMD EPYC).", "Together these used 14 vCPU-hours."]}}